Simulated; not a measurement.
{"formula": "TlIn3S5", "space_group": "C2/m", "property": "relaxed structure and formation energy", "method": {"name": "r²SCAN", "program": "our DFT code", "known_error": "On compounds other than oxides and halides in our tests, it missed measured formation enthalpies by 0.06 eV per atom and volumes by 1.6% on average. Its competing phases and elements may have used any of our builds. Put on one zero, their energies agreed within 0.13 meV per atom in nine of ten, but about one magnetic run in fifty ended in another state."}, "notes": ["A learned potential took the relaxation's first steps, and DFT finished it. No distortion of lower symmetry was looked for, except any that an order of spins or orbitals brings, so the crystal may be unstable against one.", "The values with spin–orbit coupling rest on a further run, with no atom moved. All the others leave it out. In our tests on six compounds, our DFT code and VASP differed by 0.01 eV per atom on average in the coupling's effect on the formation energy.", "The hull is built from a list of measured and predicted phases of these elements, in the same method. Most of those were relaxed by a learned potential and then loosely by DFT, which in a few left the potential's cell as it was.", "Without spin–orbit coupling, which lowers free atoms of Tl, Pb, Bi and Po, the cohesive energy is too high.", "A label such as In1 counts that element's sites, in the structure's order.", "The formation energy is relative to hcp Tl, tetragonal In and orthorhombic S₈.", "Our list of phases has no other structure of this formula, so none was compared.", "The gap in r²SCAN is typically 20 to 30% too narrow, by our tests."], "structure": {"cell": {"a": 20.585, "b": 3.86, "c": 12.926, "beta": 121.52}, "sites": [["Tl", "4i", 0.2372, 0, 0.2987], ["In", "2a", 0, 0, 0], ["In", "2c", 0, 0, 0.5], ["In", "4i", 0.3374, 0, 0.0986], ["In", "4i", 0.4537, 0, 0.6947], ["S", "4i", 0.0725, 0, 0.8894], ["S", "4i", 0.113, 0, 0.4498], ["S", "4i", 0.239, 0, 0.8709], ["S", "4i", 0.4128, 0, 0.8442], ["S", "4i", 0.4357, 0, 0.3435]], "relaxed_in": "r²SCAN", "before_relaxation": {"source": "a measured one from the Crystallography Open Database", "space_group": "C2/m", "cell": {"a": 20.258, "b": 3.826, "c": 12.821, "beta": 121.39}, "sites": [["Tl", "4i", 0.24, 0, 0.3077], ["In", "2a", 0, 0, 0], ["In", "2c", 0, 0, 0.5], ["In", "4i", 0.3365, 0, 0.0983], ["In", "4i", 0.4529, 0, 0.6957], ["S", "4i", 0.0713, 0, 0.8867], ["S", "4i", 0.1157, 0, 0.4498], ["S", "4i", 0.2397, 0, 0.8704], ["S", "4i", 0.4109, 0, 0.8444], ["S", "4i", 0.4353, 0, 0.3444]]}}, "values": {"formation_energy_eV_per_atom": -0.745, "energy_above_hull_meV_per_atom": 0, "cohesive_energy_eV_per_atom": 3.42, "band_gap_eV": 2.13, "gap_is_direct": false, "least_direct_gap_eV": 2.2, "density_g_per_cm3": 5.38, "volume_Å3_per_atom": 24.32, "magnetic_order": "none", "formation_energy_with_spin_orbit_eV_per_atom": -0.726, "band_gap_with_spin_orbit_eV": 2.1, "least_direct_gap_with_spin_orbit_eV": 2.17, "dimensions_of_bonding": 3, "is_polar": false, "nearest_neighbours_Å": {"In–S": 2.48, "Tl–S": 3.15}, "neighbours": {"Tl": "6 S (2 at 3.15, 2 at 3.27 and 2 at 3.65 Å) [1 more S at 3.81 Å]", "In1, In2 and In3": "6 S at 2.55 to 2.72 Å [InS₆ octahedron, angles 82 to 100°]", "In4": "6 S (4 at 2.48 to 2.57 and 2 at 3.10 Å)", "S1": "5 In (1 at 2.55, 2 at 2.62 and 2 at 3.10 Å)", "S2 and S4": "3 In at 2.48 to 2.72 Å and 2 Tl at 3.27 to 3.65 Å", "S3": "3 In (1 at 2.55 and 2 at 2.65 Å) and 2 Tl at 3.15 Å", "S5": "4 In (1 at 2.57, 2 at 2.60 and 1 at 2.72 Å)"}, "shortest_distances_of_other_pairs_Å": {"In–In": 3.67, "Tl–Tl": 3.86}, "lowest_mixture_of_other_formulas": [{"formula": "In2S3", "space_group": "I4_1/amd", "share_of_atoms": 0.556, "formation_energy_eV_per_atom": -0.767, "structure_is_from": "the Materials Project"}, {"formula": "TlInS2", "space_group": "P6_3/mmc", "share_of_atoms": 0.444, "formation_energy_eV_per_atom": -0.702, "structure_is_from": "the Materials Project"}], "energy_above_that_mixture_meV_per_atom": -7}, "measured": ["Measured at an unlisted temperature: a = 20.258 Å, b = 3.826 Å, c = 12.821 Å and β = 121.39° (Zeitschrift für Kristallographie 211, 49, 1996; COD 8104061). The relaxed volume is 3.2% larger. In the measured cell, the relaxed fractional coordinates put every atom within 0.10 Å of its measured place.", "Measured: volume 23.56 Å³/atom (diffraction)."], "notes_on_the_results": {"notes": ["Through its 6 S, Tl shares faces with 2 Tl, edges with 3 In, and corners with 12 In. Through its 6 S, each In shares a face with 0 to 1 In, edges with 0 to 2 Tl and 4 to 6 In, and corners with 4 Tl and 2 to 6 In (In–S–In 125 to 138°).", "The relaxed crystal is itself among the listed phases, one from the Materials Project, and the Materials Project or the COD lists a sample in its space group.", "No moments survive from a start with parallel spins.", "The band gap is indirect, from a point near k = (0, 0.05, 0.5) to Γ. At their nearest, the two edges' k-points lie 0.30 Å⁻¹ apart. The least direct gap lies at the zone-boundary point k = (0, 0, 0.5). Here k is in the reciprocal axes of the conventional cell."]}, "run_times": {"relaxation_and_ground_state": ["Our DFT code, r²SCAN single point, 2 runs (18 atoms, 24 k-points): 12 s and 21 s (spin-polarised) on 4 vCPUs (AMD EPYC).", "Our DFT code, r²SCAN relaxation, 2 runs (18 atoms): 10 s (24 k-points, 7 steps) and 16 s (120 k-points, 2 steps) on 16 vCPUs (AMD EPYC).", "Our DFT code, r²SCAN single point with band energies, 3 runs (18 atoms, 24 k-points): from 7 s (bands at 30 k-points) to 11 s (bands at 61 k-points) on 16 vCPUs (AMD EPYC), summing to 28 s.", "Our DFT code, r²SCAN+SOC single point with band energies (18 atoms, 24 k-points, bands at 12 k-points): 14 s on 16 vCPUs (AMD EPYC).", "Together these used 20 vCPU-minutes."]}}